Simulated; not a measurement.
{"formula": "KGaH3BP2O10", "space_group": "C2/c", "property": "dielectric response", "method": {"name": "r²SCAN perturbation theory, at 0 K", "program": "dft", "known_error": "In our tests against measurements, in r²SCAN, electronic permittivities of main-group and closed-shell compounds were typically 4% too high (65 crystals), but no tested crystal was molecular or hydrogen-bonded."}, "notes": ["The indices and the reflectance, at normal incidence, hold well below the gap and above the vibrations, and the polarisability is by Clausius and Mossotti's relation. A single permittivity is a mean over directions, and the single index and the reflectance follow from the mean electronic permittivity. The principal indices are listed lowest first, and the birefringence is their spread.", "Tensors have x along a and y in the plane of a and b, and a Born tensor is that of the atom at its site's listed position, with a row for each direction of the field. An element's sites are numbered in the structure's order.", "The listed frequencies are harmonic, at Γ and transverse, with each degenerate set given once, and a negative one is imaginary. Stability away from Γ wasn't calculated.", "The remaining notes are on the crystal's structure and ground state.", "The gap in r²SCAN is typically 20 to 30% too narrow, by our tests."], "caution": "Some of these results are doubtful; see the notes after them.", "values": {"static_permittivity": null, "electronic_permittivity": 2.59, "ionic_permittivity": null, "refractive_index": 1.61, "principal_refractive_indices": [1.59, 1.61, 1.631], "birefringence": 0.042, "reflectance_below_the_gap": 0.055, "electronic_polarisability_Å3_per_formula_unit": 15.3, "static_permittivity_tensor": null, "electronic_permittivity_tensor": [[2.62, 0, -0.06], [0, 2.59, 0], [-0.06, 0, 2.56]], "born_charges_e": [{"site": "K", "mean": 1.21, "tensor": [[1.32, 0, 0.06], [0, 1.18, 0], [0.04, 0, 1.13]]}, {"site": "Ga", "mean": 3.37, "tensor": [[2.95, -0.45, -0.28], [0.22, 3.5, -0.14], [-0.07, 0.02, 3.67]]}, {"site": "H1", "mean": 1.08, "tensor": [[1.51, 0.54, -0.73], [0.99, 0.7, -0.57], [-1.21, -0.48, 1.03]]}, {"site": "H2", "mean": 0.54, "tensor": [[0.72, 0.16, -0.05], [0.15, 0.47, -0.01], [-0.02, 0, 0.43]]}, {"site": "B", "mean": 2.56, "tensor": [[2.87, 0, 0.27], [0, 2.43, 0], [0.34, 0, 2.4]]}, {"site": "P", "mean": 3.54, "tensor": [[3.38, -0.14, -0.16], [-0.36, 3.73, 0.13], [-0.17, 0.03, 3.52]]}, {"site": "O1", "mean": -1.4, "tensor": [[-1.36, 0.15, -0.2], [0.06, -1.24, 0.48], [-0.2, 0.48, -1.6]]}, {"site": "O2", "mean": -1.69, "tensor": [[-2.62, 0.53, -0.4], [0.56, -1.36, 0.03], [-0.48, 0.06, -1.09]]}, {"site": "O3", "mean": -1.68, "tensor": [[-1.28, -0.03, 0.12], [-0.13, -2.29, 0.62], [0.11, 0.6, -1.45]]}, {"site": "O4", "mean": -1.74, "tensor": [[-1.64, -0.14, 0.34], [-0.33, -1.76, 0.71], [0.58, 0.72, -1.81]]}, {"site": "O5", "mean": -1.7, "tensor": [[-1.52, 0.2, 0.69], [0.18, -1.46, -0.48], [0.63, -0.43, -2.12]]}], "infrared_active_frequencies_cm-1": [-480, -360, 109, 123, 124, 140, 142, 161, 162, 184, 190, 195, 209, 215, 221, 240, 269, 269, 296, 347, 349, 385, 391, 396, 412, 435, 470, 490, 494, 495, 530, 558, 596, 608, 622, 645, 654, 733, 864, 939, 954, 1001, 1033, 1038, 1092, 1094, 1117, 1169, 1177, 1205, 1222, 1239, 1285, 1476, 1481, 3619, 3624], "permittivity_that_each_adds": null, "other_optical_frequencies_cm-1": [98, 102, 122, 144, 168, 175, 176, 184, 194, 201, 234, 252, 310, 311, 313, 345, 366, 401, 411, 452, 455, 483, 495, 518, 534, 542, 560, 597, 599, 634, 648, 657, 729, 875, 935, 957, 1008, 1035, 1052, 1058, 1109, 1120, 1132, 1183, 1212, 1279, 3621, 3625], "highest_polar_longitudinal_frequency_cm-1": 3634}, "structure": {"cell": {"a": 10.845, "b": 8.169, "c": 9.292, "beta": 116.41}, "sites": [["K", "4e", 0, 0.1313, 0.25], ["Ga", "4c", 0.25, 0.25, 0], ["H", "4d", 0.25, 0.25, 0.5], ["H", "8f", -0.0055, 0.3064, 0.9235], ["B", "4e", 0, 0.5432, 0.25], ["P", "8f", 0.2356, 0.0659, 0.6862], ["O", "8f", 0.063, 0.3559, 0.8966], ["O", "8f", 0.1044, 0.4357, 0.2424], ["O", "8f", 0.1778, 0.0987, 0.1053], ["O", "8f", 0.1812, 0.2085, 0.5651], ["O", "8f", 0.1938, 0.0948, 0.82]], "relaxed_in": "r²SCAN", "starting_structure": "a measured one from the Crystallography Open Database"}, "ground_state": {"method": "r²SCAN", "program": "dft", "energy_above_hull_meV_per_atom": 0, "magnetic_order": "none"}, "notes_on_the_results": {"notes": ["The static permittivity is too unsure to count as a result. A vibration at Γ is imaginary, at 480i cm⁻¹, so in r²SCAN the crystal would distort, unless zero-point motion or heat holds it. The ions' response holds only at a minimum. Moving the atoms along the vibration at 480i cm⁻¹ would lower the space group to Cc. From the electrons and the real vibrations alone, the static permittivity would be 6.73 along b, and from 5.44 to 7.69 in the plane of a and c, with a mean of 6.62. That leaves out a polar vibration that came out imaginary or at zero, so a real crystal's value may be far higher for a field along that vibration's dipole.", "The lowest optical vibration's kinetic energy is 59% H, 23% P and 13% O, and the highest one's 94% H.", "By site, the lowest vibration's kinetic energy is 57% H1 and 23% P.", "A proton lies in a short hydrogen bond, which harmonic vibrations describe poorly.", "The structure's symmetry forbids piezoelectricity."]}, "run_times": {"this_property": ["r²SCAN DFPT Γ-point phonons, permittivity and Born charges with their ground state (36 atoms, 32 k-points, further k-points of its own for the field's response): 2.3 min on 16 vCPUs (Intel Xeon)."]}}